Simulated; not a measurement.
{"formula": "ZnIn2Se2S2", "space_group": "P1", "property": "point defect", "of": {"defect": "Sn on In's site", "site": ["In", "1a", 0.5019, 0.4864, 0.0034]}, "method": {"name": "HSE06 supercell at one k-point, with the atoms held where r²SCAN+rVV10 left them after a search in PBEsol, and corrected for its size", "program": "VASP 6.6.1, with our DFT code for the band gap and the permittivities, and pydefect 0.10.1 for the correction"}, "notes": ["Charges from +1 to −1 were calculated, in a supercell of 49 atoms whose images lie 10.5 Å apart. There, at one mean-value k-point, away from Γ, VASP relaxed twelve defect structures with PBEsol, and then, with r²SCAN+rVV10, the best at each charge that the defect held. A relaxation stops, often at its first step in the second functional, once it is predicted to gain under 4 meV more in the first or 8 meV in the second, and that gain is counted. One that runs out of steps may have up to 50 meV left. The size correction (after Kumagai and Oba) uses a static permittivity of 9.3 to 10.2 by axis. Of two sites it is on the one that is lowest at a charge of +1, by 0.00 eV in PBEsol. Its other charges were started only there, and on another site its levels may differ.", "Only the nearest neighbours are listed, so longer bonds may be left out.", "The remaining notes are on the crystal's structure and ground state.", "The gap in r²SCAN+rVV10 is typically 20 to 30% too narrow, by our tests."], "caution": "Some of these results are doubtful; see the notes after them.", "values": {"host_band_gap_eV": 2.18, "stable_charges": null, "transition_levels": [{"charges": "+1/0", "above_valence_band_eV": null, "below_conduction_band_eV": null}, {"charges": "0/-1", "above_valence_band_eV": null, "below_conduction_band_eV": null}]}, "structure": {"cell": {"a": 5.554, "b": 5.603, "c": 6.878, "alpha": 113.34, "beta": 113.83, "gamma": 89.97}, "sites": [["Zn", "1a", 0, 0, 0], ["In", "1a", 0.5019, 0.4864, 0.0034], ["In", "1a", 0.7421, 0.2404, 0.5018], ["Se", "1a", 0.1322, 0.6447, 0.7328], ["Se", "1a", 0.9236, 0.8591, 0.2698], ["S", "1a", 0.3499, 0.3689, 0.2528], ["S", "1a", 0.6189, 0.0925, 0.7507]], "relaxed_in": "r²SCAN+rVV10", "starting_structure": "a calculated one from the Open Quantum Materials Database"}, "ground_state": {"method": "r²SCAN+rVV10", "program": "our DFT code", "energy_above_hull_meV_per_atom": 18, "magnetic_order": "none"}, "notes_on_the_results": {"notes": ["VASP then ran HSE06 on four of the defect's structures and on the perfect cell, with the atoms held. Those are the states that were stable in r²SCAN or might become so, and the hybrid hasn't tested any other charge. The valence-band top is the perfect cell's highest level, moved by r²SCAN's step from its k-point to the true top, and the gap of 2.2 eV is HSE06's by our DFT code.", "As the Fermi level rises through the gap, the defect's charge seems to go from +1 to 0, then −1. (+1/0) isn't settled: at a charge of 0, the study in r²SCAN, with self-interaction taken out, traps its electron, and the hybrid binds it less than that study does, and by under 0.6 eV if at all, on a structure from that study. Whatever that state's energy, the charges +1 and −1 cross 2.04 eV above the valence-band top and 0.14 eV below the conduction-band bottom, so the donor level is at least that deep. (0/−1) isn't settled: at a charge of 0, the study in r²SCAN, with self-interaction taken out, traps its electron, and the hybrid binds it less than that study does, and by under 0.6 eV if at all, on a structure from that study. The charge of −1 may not be stable at all, since the state at a charge of 0 may lie lower.", "Counting from the valence-band top, the study from r²SCAN+rVV10's energies, in the same gap, has (+1/0) at 1.63 eV. That study's energy at a charge of 0 isn't plain r²SCAN's, whose self-interaction tends to spread a carrier. The trapped electron's energy is taken from its orbital, as calculated in the same structure without that carrier. Not all of that study's levels are settled.", "At a charge of +1, it has 2 S at 2.42 Å and 2 Se at 2.55 Å, where In had 2 S at 2.48 Å and 2 Se at 2.59 Å. At a charge of −1, it has 2 S at 2.73 to 2.79 Å and 2 Se at 2.84 to 2.87 Å, where In had 2 S at 2.48 Å and 2 Se at 2.59 Å.", "With self-interaction taken out, the study in r²SCAN traps an electron 0.56 eV from the conduction-band bottom, at a charge of 0. Methods can differ by half an eV or more on such a carrier, even on one structure.", "These further numbers aren't settled. A state at a charge of 0 isn't counted, since a carrier is bound less than in r²SCAN with its self-interaction taken out. If it is counted, then by HSE06's own states, at +1, 0 and −1, (+1/0) lies 0.19 eV below the conduction-band bottom, and (0/−1) lies 0.08 eV below the conduction-band bottom.", "No starting structure put a second electron into the first one's distortion, so a state with two may lie lower than any here, which would deepen its level or add one."], "on_the_method": {"known_error": "Twenty donors' levels were 0.13 eV from measured ones on average, but the eight deeper than 0.1 eV were 0.3 off and the worst 1.2."}}, "run_times": {"this_property": ["Our DFT code, r²SCAN single point (7 atoms, 4×4×4 k-mesh): 13 s on 4 vCPUs (AMD EPYC).", "Our DFT code, r²SCAN single point (7 atoms, 294 k-points): 16 s on 16 vCPUs (AMD EPYC).", "Our DFT code, r²SCAN single point with band energies (7 atoms, 4×4×4 k-mesh, bands at 202 k-points): 14 s on 16 vCPUs (AMD EPYC).", "Our DFT code, r²SCAN single point with band energies (7 atoms, 4×4×4 k-mesh, bands at 7 k-points): 12 s on 4 vCPUs (AMD EPYC).", "Our DFT code, HSE06 single point (7 atoms, 4×4×4 k-mesh): 50 s on 16 vCPUs (AMD EPYC).", "Our DFT code, r²SCAN single point with band energies (7 atoms, 150 k-points, bands at 4 k-points): 27 s on 4 vCPUs (Intel Xeon).", "Our DFT code, r²SCAN DFPT Γ-point phonons, permittivity and Born charges with their ground state (7 atoms, 96 k-points, 294-point k-mesh for the density and further k-points of its own for the field's response): 85 s on 16 vCPUs (AMD EPYC).", "pydefect, finite-size charge corrections, 19 runs: 2 to 3 s each on 4 vCPUs, summing to 45 s.", "Its runs, timed or not, include those on the perfect crystal, and the semilocal search for the defect's structures."]}}